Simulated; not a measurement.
{"material": "amorphous SiO₂/largely crystalline HfO₂ with an oxide layer of 75% Ac and 25% Pb", "family": "dipole layers between amorphous silica and largely crystalline hafnia", "design": {"dopant": "Pb", "codopant": "Ac", "share": 75}, "added_cations_1e14_per_cm2": {"Ac": 5.44, "Pb": 1.81}, "method": "Learned potentials made this structure. NEP89 quenched the two films, and PET-MAD relaxed them, and then, with every mass set to 25 u, melted the middle of the stack at 5000 K, held it at 3200 K for 4.5 ps, cooled it to 1400 K in 9 ps and then to 100 K, and relaxed it. r²SCAN at 500 eV (PAW, Γ point, dipole correction) then relaxed it for up to 12 steps, towards 0.12 eV/Å. Atoms tagged 0 stayed where the potentials put them, and those tagged 2 moved as one body. The undoped stacks' and crystalline oxides' values were calculated beforehand in the DFT code, with the same PAW files. A threshold shift is the vacuum step of a blank, which is the same stack with a layer of HfO₂, less this stack's.", "check_against_measurements": "This method missed its check: for six elements, differences between mean shifts were 0.32 V off, where 0.25 was allowed and predicting no change gives 0.44. That supports a large change's direction, and not its size. The other quantities are unchecked. No measured shift was compared for Ac. No measured shift was compared for Pb.", "limits": "There is no silicon channel, gate metal or fixed charge, and the layer was put at the interface by hand. The potentials have no explicit long-range electrostatics. PET-MAD's energies favour large dipoles more than r²SCAN's do, so it probably exaggerates differences between layers. The slab's free faces can set its gap. The melt's height is fixed by an assumed volume for each oxide, which the added thickness mostly repeats.", "note": "This is one small glass. Its step scatters from glass to glass by 0.6 to 1.2 V, depending on the layer, so only the mean of many is a prediction. A state's shares are as the DFT code divides it among the atoms, and another division would give other shares.", "zero_of_the_shifts": "The blank only adds HfO₂ to HfO₂, which should shift nothing, yet its vacuum step lies 0.26 ± 0.05 V from that of the stack with no layer, for an unknown cause. So the zero of these shifts is unsure by about that much, and those from the blank were mostly more negative than the measured ones.", "threshold_shift_of_all_cells_V": {"mean": -0.815, "standard_error": 0.072, "cells": 127, "mean_from_the_stack_with_no_layer": -0.549}, "r2SCAN": {"vacuum_step_hafnia_less_silica_eV": -1.218, "slab_gap_eV": 4.176, "highest_filled_state_shares": {"O": 0.94, "Si": 0.01, "Hf": 0.03, "Pb": 0.01, "Ac": 0.01}, "lowest_empty_state_shares": {"O": 0.41, "Si": 0.0, "Hf": 0.59, "Pb": 0.0, "Ac": 0.0}, "threshold_shift_V": 0.116, "largest_force_left_eV_per_angstrom": 0.868, "dopants": {"Ac": {"effective_coordination_number": 5.23, "oxygen_bond_angstrom": 2.499, "share_of_its_oxygens_on_Si": 0.35, "share_of_its_oxygens_on_Hf": 0.73}, "Pb": {"effective_coordination_number": 4.16, "oxygen_bond_angstrom": 2.405, "share_of_its_oxygens_on_Si": 0.44, "share_of_its_oxygens_on_Hf": 0.78}}, "Si_O_Si_bridges": 42, "oxygens_on_one_Si": 12, "O_O_bonds": 0}, "structure_from_the_learned_potentials": {"cell_angstrom": [10.5, 10.5, 30.0], "elements": "O Si O Si O O Si Si O Si O Si O O O O Si O O O O Si Si O O O Si O O O O O Si O O O O Si O O O O Si O O Si Si Si O O O Si O O Si O O O O O O Si Si O O O O O Si Si Si Si O O O O O Hf O Hf O Hf O O O O Hf O O O Hf O O O Hf Hf O O O O O Hf O O O Hf O O O O O Hf Hf Hf Hf Hf Hf O O Hf O O O O Hf Hf O Hf O O Hf O Hf O O O O Hf Hf Hf O O O O Pb Ac O O O O O O Ac O Ac Ac O O Ac Pb O Ac O", "tags": "1100011110000011101010000110011010101000100101000000110010011111111111001212111211112212122112111112212212221221121221222122121222221111221212111111111111111111111", "positions_angstrom": [[10.085, 0.032, 12.292], [6.718, 1.967, 11.264], [5.775, 4.204, 5.62], [0.482, 7.724, 6.263], [7.397, 4.171, 7.63], [2.63, 3.639, 10.031], [5.335, 9.967, 10.638], [3.437, 9.097, 15.503], [6.143, 3.324, 11.962], [7.151, 4.893, 6.183], [1.87, 5.605, 8.498], [2.647, 4.184, 8.509], [4.549, 8.046, 6.521], [10.038, 4.964, 7.494], [6.904, 2.448, 9.72], [5.97, 5.79, 11.024], [6.09, 7.022, 9.99], [0.224, 9.252, 5.719], [7.594, 7.659, 9.798], [6.677, 8.81, 7.634], [5.609, 0.765, 11.632], [1.114, 0.074, 6.171], [10.056, 5.0, 5.863], [2.691, 8.866, 8.424], [0.391, 0.531, 7.539], [0.24, 6.061, 12.546], [1.603, 3.252, 11.235], [0.072, 7.45, 7.838], [1.223, 1.496, 5.39], [10.074, 6.004, 9.967], [0.097, 3.813, 11.115], [8.544, 4.627, 5.359], [2.6, 9.049, 10.006], [0.797, 4.043, 5.383], [5.204, 3.017, 15.081], [3.434, 2.932, 5.674], [6.669, 10.21, 9.726], [5.918, 7.465, 7.152], [4.088, 4.281, 7.773], [10.306, 6.548, 5.381], [7.456, 5.857, 18.63], [8.363, 1.619, 7.724], [0.286, 5.98, 8.519], [9.574, 1.771, 14.214], [2.669, 10.062, 6.224], [6.738, 4.823, 12.107], [9.507, 0.617, 8.347], [7.537, 9.067, 8.979], [5.611, 6.534, 8.444], [2.092, 7.518, 6.211], [8.942, 9.605, 8.452], [4.738, 3.371, 6.577], [8.068, 1.584, 12.022], [9.925, 1.121, 9.844], [7.131, 2.637, 8.114], [1.788, 3.089, 7.636], [8.33, 5.027, 11.86], [5.706, 2.26, 7.347], [6.842, 6.506, 6.215], [6.237, 5.202, 13.62], [3.79, 10.166, 10.282], [8.892, 0.75, 13.17], [5.213, 4.657, 14.844], [5.413, 8.307, 10.841], [2.728, 7.685, 10.801], [1.206, 9.763, 10.398], [5.036, 9.538, 15.65], [2.331, 3.852, 12.542], [0.4, 0.509, 10.987], [9.913, 5.28, 11.427], [1.808, 2.898, 5.999], [3.081, 8.616, 6.859], [4.821, 2.942, 20.368], [2.056, 9.07, 24.637], [0.36, 6.361, 19.307], [5.556, 9.068, 24.633], [2.084, 8.048, 21.223], [0.248, 7.812, 20.658], [0.956, 1.042, 18.133], [3.807, 2.671, 24.199], [3.918, 1.527, 18.237], [7.317, 9.778, 20.237], [7.59, 3.34, 17.119], [0.608, 3.974, 18.234], [3.809, 4.14, 22.808], [7.308, 4.139, 22.817], [8.822, 8.966, 16.961], [2.065, 6.628, 24.582], [2.061, 5.057, 21.016], [0.306, 4.143, 22.821], [7.306, 2.666, 24.204], [2.145, 0.265, 21.061], [8.421, 0.337, 16.618], [9.056, 6.626, 24.589], [3.811, 1.22, 20.305], [3.904, 8.398, 20.711], [0.448, 9.461, 19.476], [1.806, 2.988, 16.02], [3.43, 9.532, 19.108], [2.06, 3.819, 24.629], [7.31, 1.414, 22.618], [0.33, 4.37, 20.167], [3.815, 6.669, 22.623], [0.299, 1.417, 22.623], [5.829, 5.459, 16.116], [5.559, 5.258, 23.105], [0.304, 9.389, 22.824], [7.309, 6.667, 22.627], [7.652, 8.886, 18.496], [3.805, 9.389, 22.817], [9.054, 3.818, 24.637], [0.379, 0.948, 20.289], [2.348, 2.756, 17.958], [3.808, 7.92, 24.21], [3.878, 4.794, 20.181], [0.306, 7.922, 24.217], [9.056, 5.259, 23.113], [3.331, 4.475, 18.279], [5.558, 1.375, 24.569], [7.307, 7.919, 24.213], [3.805, 1.414, 22.618], [9.027, 0.193, 20.974], [7.309, 9.386, 22.819], [5.558, 6.625, 24.583], [1.795, 9.668, 17.827], [0.305, 2.671, 24.207], [1.998, 2.564, 20.035], [5.557, 0.002, 23.1], [0.308, 6.67, 22.632], [9.054, 9.07, 24.641], [2.055, 0.006, 23.106], [5.554, 3.817, 24.63], [7.397, 6.589, 20.494], [6.026, 8.076, 20.45], [6.936, 0.973, 19.148], [8.995, 5.151, 20.963], [2.055, 1.379, 24.574], [9.055, 0.006, 23.107], [7.757, 5.348, 16.779], [2.06, 5.259, 23.107], [0.292, 8.481, 17.023], [9.053, 1.376, 24.58], [8.72, 8.078, 20.781], [5.793, 5.266, 20.962], [6.625, 8.431, 14.134], [9.795, 2.418, 16.41], [2.532, 10.41, 15.962], [7.949, 10.144, 13.888], [9.751, 2.648, 20.118], [3.922, 6.744, 19.529], [5.324, 10.432, 20.98], [3.675, 5.023, 14.539], [1.191, 6.019, 17.033], [9.636, 5.129, 16.215], [2.54, 6.476, 12.714], [7.331, 2.959, 20.407], [3.094, 8.375, 14.128], [3.01, 8.072, 16.786], [3.007, 2.371, 14.18], [5.152, 7.483, 17.718], [1.502, 1.642, 11.475], [6.131, 1.298, 16.896], [7.85, 7.546, 15.973]]}, "structure_after_r2SCAN": {"cell_angstrom": [10.5, 10.5, 30.0], "elements": "O Si O Si O O Si Si O Si O Si O O O O Si O O O O Si Si O O O Si O O O O O Si O O O O Si O O O O Si O O Si Si Si O O O Si O O Si O O O O O O Si Si O O O O O Si Si Si Si O O O O O Hf O Hf O Hf O O O O Hf O O O Hf O O O Hf Hf O O O O O Hf O O O Hf O O O O O Hf Hf Hf Hf Hf Hf O O Hf O O O O Hf Hf O Hf O O Hf O Hf O O O O Hf Hf Hf O O O O Pb Ac O O O O O O Ac O Ac Ac O O Ac Pb O Ac O", "tags": "1100011110000011101010000110011010101000100101000000110010011111111111001212111211112212122112111112212212221221121221222122121222221111221212111111111111111111111", "positions_angstrom": [[10.311, 0.288, 12.387], [6.76, 1.894, 11.256], [5.775, 4.204, 5.62], [0.482, 7.724, 6.263], [7.397, 4.171, 7.63], [2.78, 3.696, 10.03], [5.321, 9.88, 10.683], [4.121, 9.221, 14.986], [6.272, 3.264, 12.026], [7.151, 4.893, 6.183], [1.87, 5.605, 8.498], [2.647, 4.184, 8.509], [4.549, 8.046, 6.521], [10.038, 4.964, 7.494], [6.928, 2.414, 9.727], [6.117, 5.646, 10.862], [6.142, 6.974, 9.969], [0.224, 9.252, 5.719], [7.63, 7.647, 9.763], [6.677, 8.81, 7.634], [5.568, 0.755, 11.629], [1.114, 0.074, 6.171], [10.056, 5.0, 5.863], [2.691, 8.866, 8.424], [0.391, 0.531, 7.539], [0.324, 6.034, 12.543], [1.817, 3.216, 11.253], [0.072, 7.45, 7.838], [1.223, 1.496, 5.39], [10.108, 5.949, 9.965], [0.306, 3.779, 11.148], [8.544, 4.627, 5.359], [2.581, 8.942, 10.02], [0.797, 4.043, 5.383], [5.708, 3.48, 15.076], [3.434, 2.932, 5.674], [6.658, 10.168, 9.778], [5.918, 7.465, 7.152], [4.088, 4.281, 7.773], [10.306, 6.548, 5.381], [8.568, 6.394, 18.188], [8.363, 1.619, 7.724], [0.286, 5.98, 8.519], [9.476, 2.376, 14.002], [2.669, 10.062, 6.224], [6.898, 4.796, 12.024], [9.507, 0.617, 8.347], [7.537, 9.067, 8.979], [5.611, 6.534, 8.444], [2.092, 7.518, 6.211], [8.942, 9.605, 8.452], [4.738, 3.371, 6.577], [8.022, 1.311, 12.034], [9.95, 1.077, 9.852], [7.131, 2.637, 8.114], [1.788, 3.089, 7.636], [8.48, 4.878, 11.768], [5.706, 2.26, 7.347], [6.842, 6.506, 6.215], [6.459, 5.432, 13.428], [3.771, 10.047, 10.374], [9.11, 1.018, 13.241], [5.672, 5.113, 14.87], [5.451, 8.219, 10.863], [2.752, 7.497, 10.654], [1.191, 9.658, 10.449], [5.743, 9.41, 14.745], [2.592, 3.7, 12.57], [0.525, 0.527, 10.952], [10.062, 5.219, 11.425], [1.808, 2.898, 5.999], [3.081, 8.616, 6.859], [5.933, 3.443, 19.921], [3.191, 9.565, 24.193], [1.526, 6.833, 18.908], [6.691, 9.563, 24.188], [3.212, 8.525, 20.83], [1.376, 8.282, 20.229], [2.096, 1.514, 17.745], [4.942, 3.166, 23.755], [5.042, 1.988, 17.788], [8.446, 10.267, 19.722], [8.557, 3.852, 16.82], [1.726, 4.427, 17.746], [4.944, 4.635, 22.364], [8.443, 4.634, 22.373], [9.737, 9.554, 16.27], [3.2, 7.122, 24.137], [3.195, 5.526, 20.584], [1.44, 4.638, 22.376], [8.44, 3.161, 23.759], [3.279, 0.755, 20.623], [9.778, 1.009, 16.397], [10.19, 7.121, 24.144], [4.936, 1.724, 19.832], [4.996, 8.946, 20.247], [1.582, 9.918, 19.08], [2.847, 3.15, 15.573], [4.481, 9.986, 18.632], [3.194, 4.314, 24.184], [8.445, 1.909, 22.173], [1.485, 4.846, 19.689], [4.949, 7.163, 22.178], [1.433, 1.912, 22.178], [6.593, 5.934, 15.904], [6.694, 5.752, 22.661], [1.438, 9.884, 22.379], [8.444, 7.162, 22.182], [8.67, 9.501, 17.879], [4.94, 9.883, 22.372], [10.189, 4.312, 24.192], [1.506, 1.434, 19.836], [3.477, 3.204, 17.48], [4.942, 8.414, 23.765], [4.997, 5.289, 19.72], [1.441, 8.417, 23.772], [10.191, 5.753, 22.668], [4.423, 4.942, 17.859], [6.692, 1.869, 24.125], [8.441, 8.414, 23.769], [4.94, 1.908, 22.173], [10.144, 0.682, 20.526], [8.443, 9.881, 22.374], [6.692, 7.119, 24.138], [2.758, 10.116, 17.418], [1.439, 3.165, 23.763], [3.114, 3.048, 19.579], [6.692, 0.497, 22.656], [1.443, 7.164, 22.187], [10.189, 9.564, 24.197], [3.189, 0.5, 22.661], [6.688, 4.311, 24.185], [8.502, 7.09, 20.052], [7.15, 8.589, 19.962], [8.027, 1.506, 18.744], [10.142, 5.658, 20.527], [3.189, 1.873, 24.129], [10.189, 0.501, 22.662], [8.657, 5.854, 16.345], [3.194, 5.754, 22.662], [1.157, 9.039, 16.551], [10.187, 1.87, 24.136], [9.825, 8.577, 20.247], [6.922, 5.762, 20.527], [7.563, 8.448, 13.715], [10.858, 3.091, 15.89], [3.478, 10.699, 15.4], [8.542, 10.378, 14.332], [10.882, 3.14, 19.66], [5.06, 7.238, 19.107], [6.428, 10.914, 20.532], [4.19, 5.686, 14.701], [2.215, 6.528, 16.562], [10.539, 5.595, 15.798], [2.685, 6.453, 12.704], [8.464, 3.51, 19.95], [3.303, 8.455, 13.843], [3.897, 8.467, 16.457], [3.999, 2.193, 13.833], [6.154, 8.071, 17.272], [1.718, 1.605, 11.228], [7.364, 1.848, 16.495], [8.701, 7.868, 15.534]]}, "run_times": ["melt and quench of 2 cells with the learned potential PET-MAD, 64 runs (163 atoms): 2,033 to 6,212 s each on 4 vCPUs (AMD EPYC, Intel Xeon).", "r²SCAN relaxation, 128 runs (163 atoms): 341 to 1,994 s each on 16 vCPUs (AMD EPYC, Intel Xeon).", "HSE06 single point, 4 runs (163 atoms): 802 to 1,280 s each on 16 vCPUs (AMD EPYC, Intel Xeon)."]}